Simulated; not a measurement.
{"formula": "Y4AuInO", "space_group": "Cmcm", "property": "Mössbauer parameters", "of": {"nucleus": "197Au"}, "method": {"name": "r²SCAN", "program": "dft", "known_error": "Those of linear gold(I) were 11 to 38% too small, and those of square-planar gold(III) up to 1.9 mm/s off, most of all where the measured one is near zero."}, "notes": ["Spin–orbit coupling is left out, which can move the gradients at and beside Au and In. In our tests it moved some heavy elements' by next to nothing, and Bi's in Bi₂Se₃ by over half.", "The line was fitted to shifts from −1.47 to +2.45 mm/s, so one outside that range may be further off."], "structure": {"cell": {"a": 6.633, "b": 15.203, "c": 6.645}, "sites": [["Y", "4c", 0, 0.0621, 0.25], ["Y", "4c", 0, 0.4179, 0.25], ["Y", "8d", 0.25, 0.25, 0], ["Au", "4c", 0, 0.8774, 0.25], ["In", "4c", 0, 0.6159, 0.25], ["O", "4c", 0, 0.2579, 0.25]], "relaxed_in": "r²SCAN", "starting_structure": "a calculated one from the Alexandria database"}, "values": {"sites": {"Au": {"isomer_shift_mm_per_s": null, "quadrupole_splitting_mm_per_s": 5.04, "Vzz_1e21_V_per_m2": 47.5, "asymmetry": 0.05, "Vzz_axis": "along b (towards a neighbouring Y)"}}}, "ground_state": {"method": "r²SCAN", "program": "dft", "energy_above_hull_meV_per_atom": 83, "magnetic_order": "none"}, "notes_on_the_results": {"notes": ["The parameters are for atoms at rest. Velocities are for the γ ray of 77.3 keV. The splitting has the sign of eQVzz, for the ground level's tabulated quadrupole moment Q of +547 mb (Stone, IAEA, INDC(NDS)-0833, 2021).", "At Au the isomer shift comes out as +6.14 mm/s.", "By Löwdin's projections in the DFT code, Au's d orbitals hold 9.54 electrons, and dxy + dx²−y² − (dxz + dyz)/2 − dz² is +0.05, with z along the axis of Vzz. These counts move charge from anions to cations, so they compare only between sites with like neighbours, and to about 0.03 electron. A positive imbalance makes Vzz more positive, but uneven p orbitals, which aren't counted, often outweigh it.", "The isomer shift is against a source in Pt, from the density at the nucleus by a straight line that is fitted to the measured shifts of 12 sites. It misses those by nearly a fifth of their range, so the shift isn't given as a value."]}, "run_times": {"this_property": ["r²SCAN single point with electric field gradients (14 atoms, 640 k-points): 2.3 min on 4 vCPUs (Intel Xeon).", "r²SCAN single point with electric field gradients on a coarser k-mesh as a check (14 atoms, 288 k-points): 82 s on 4 vCPUs (Intel Xeon).", "r²SCAN single point (14 atoms, 288 k-points): 19 s on 16 vCPUs (AMD EPYC).", "Together these used 20 vCPU-minutes."]}}